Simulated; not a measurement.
{"formula": "HfTi2NiPd3As4", "space_group": "Pm", "property": "plasma frequency and Fermi velocity", "method": {"name": "r²SCAN", "program": "The DFT code and BoltzTraP2 26.3.1", "known_error": "In our tests on 28 metals, its plasma frequencies missed the measured ones by 13% in the median and were mostly too high, most of all in the magnets Fe and FeSn, at 1.7 and 2.6 times the measured."}, "notes": ["BoltzTraP2 interpolated the bands from 2275 irreducible k-points. The sums over the Fermi surface are at 300 K, without spin–orbit coupling. The plasma frequency is Drude's, unscreened. All electrons are taken to have one mean free path λ, which isn't calculated. Correlations that make electrons heavier are left out."], "caution": "Some of these results are doubtful; see the notes after them.", "structure": {"cell": {"a": 6.408, "b": 3.819, "c": 7.434, "beta": 90.05}, "sites": [["Hf", "1a", 0, 0, 0], ["Ti", "1b", 0.0786, 0.5, 0.6195], ["Ti", "1b", 0.5673, 0.5, 0.4885], ["Ni", "1b", 0.1683, 0.5, 0.2531], ["Pd", "1a", 0.3796, 0, 0.7382], ["Pd", "1a", 0.9145, 0, 0.3695], ["Pd", "1b", 0.6758, 0.5, 0.8728], ["As", "1a", 0.3096, 0, 0.4027], ["As", "1a", 0.7918, 0, 0.678], ["As", "1b", 0.2828, 0.5, 0.9449], ["As", "1b", 0.7606, 0.5, 0.1943]], "relaxed_in": "r²SCAN", "starting_structure": "a calculated one from the Open Quantum Materials Database"}, "values": {"plasma_frequency_eV": 0.78, "rms_fermi_velocity_1e5_m_per_s": 1.68, "resistivity_times_mean_free_path_1e-16_ohm_m2": 150, "lowest_plasma_frequency_eV": 0.48, "highest_plasma_frequency_eV": 1.03, "resistivity_times_mean_free_path_along_best_axis_1e-16_ohm_m2": 85.4, "resistivity_times_mean_free_path_along_worst_axis_1e-16_ohm_m2": 313}, "ground_state": {"method": "r²SCAN", "program": "dft", "energy_above_hull_meV_per_atom": 32, "magnetic_order": "none"}, "notes_on_the_results": {"notes": ["The plasma frequency is 1.03 eV along b, 0.72 at 13° from [10−1] and 0.48 at 22° from [101], with a root mean square of 0.78. On their own k-mesh, these sums have 0.14 states per eV and atom at the Fermi level.", "The resistivity times λ is 85.4 × 10⁻¹⁶ Ω m² along b, 195 at 20° from [10−1] and 313 at 21° from the normal to the bc plane, with a harmonic mean of 150.", "In this method it has few carriers, whose number rests on a slight overlap of the bands, so these figures are only rough.", "The remaining notes are on the crystal's structure and ground state.", "The ground state's bands, in r²SCAN, touch or overlap only slightly, and that functional can close a real gap."]}, "run_times": {"this_property": ["r²SCAN single point with band energies, 8 runs (11 atoms, 240 k-points): from 22 s (bands at 116 k-points) to 75 s (bands at 1,137 k-points) on 16 vCPUs (AMD EPYC), summing to 5.6 min.", "BoltzTraP2, band interpolation and Boltzmann transport, 4 runs (11 atoms, 4 bands): from 3 s (116 irreducible k-points) to 29 s (2,275 irreducible k-points) on 4 vCPUs (AMD EPYC), summing to 40 s.", "Together these used 92 vCPU-minutes."]}}